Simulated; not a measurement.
{"material": "amorphous Ta₆₃Hf₃₇ oxide", "family": "amorphous high-κ oxides", "design": {"base": "Hf", "second": "Ta", "second_percent": 63, "third": null, "third_percent": 0, "fourth": null, "fourth_percent": 0, "nitrogen": 0}, "nominal_atomic_percent": {"Hf": 11.16, "O": 69.83, "Ta": 19.0}, "method": "One cell of this glass, which learned potentials quenched from the melt and DFT then relaxed. One cell's values scatter about the glass's. Springs kept the hot anions from pairing. So fast a quench leaves more disorder than a real glass has, and the composition may really crystallise or unmix. VASP then calculated the cells in r²SCAN+rVV10 at one k-point, without spin. A cell counts as relaxed if no force is over 0.15 eV/Å. A learned potential proposes how the ions follow a strain or a field, and directions in which it slides are pinned. That can leave one cell's modulus a fifth too high. The moduli are Voigt's averages, an upper bound. Neighbours are counted within 1.32 times the cation's usual distance to its three nearest anions, and their means are over the cations. The mean bond length averages each kind of bond's median. The formation energy is from the elements' crystals and molecules, whose runs had their own cutoff and k-meshes, with no correction. The electrons' responses are plain r²SCAN's. The spectrum is of independent electrons on a finer mesh, with the empty bands raised by HSE06's shift. Tauc's line is fitted where α is 30,000 to 200,000 per cm, and no gap is given where it ends well below the cells' lowest transitions. The index is at 633 nm, from ε∞ in a finite field, with that spectrum's dispersion.", "check_against_measurements": {"summary": "Against measurements on dense films and bulk glasses of oxides and oxynitrides, this method's mean error, and its root-mean-square error in a change, were: density 1% low and 5% (45 cases); Young's modulus 18% low and 21% (29 cases); index 1% high and 3% (34 cases); dielectric constant κ 3% low and 37% (76 cases); Tauc gap 13% low and 23% (31 cases, and 1 with no value). Over amorphous materials of all sorts, they were 1% high and 2% for 50 bond lengths, and 1% high and 13% for 53 coordination numbers. No formation energy or thermal conductivity was compared.", "properties": {"density": {"bar": "met", "least_change_taken_as_resolved": "12%"}, "Young's modulus": {"bar": "missed, with an error in a change of 21% (23% among films), against a bar of 11% and 64% for predicting no change", "least_change_taken_as_resolved": "26%"}, "refractive index": {"bar": "missed, with an error in a change of 4.1% among films, against a bar of 3.5% and 19% for predicting no change", "least_change_taken_as_resolved": "7%"}, "dielectric constant κ": {"bar": "missed, with an error in a change of 37% (45% among films), against a bar of 15% and 90% for predicting no change", "least_change_taken_as_resolved": "57%"}, "Tauc gap": {"bar": "missed, with an error in a change of 23%, against a bar of 9% and 39% for predicting no change", "least_change_taken_as_resolved": "26%"}, "mean bond length": {"bar": "missed, with an error in a change of 2.7% among films, against a bar of 2% and 22% for predicting no change", "least_change_taken_as_resolved": "4%"}, "mean coordination number": {"bar": "missed, with an error in a change of 13% (15% among films), against a bar of 10% and 69% for predicting no change", "least_change_taken_as_resolved": "17%"}}}, "atoms_in_the_cell": {"Hf": 11, "O": 67, "Ta": 18}, "density_g_per_cm3": 8.504, "youngs_modulus_gpa": 113.189, "mean_coordination": 6.103, "mean_bond_length_angstrom": 2.023, "formation_energy_ev_per_atom": -3.276, "static_dielectric_constant": 21.484, "refractive_index": 2.152, "tauc_gap_ev": 4.691, "bulk_modulus_gpa": 88.419, "shear_modulus_gpa": 43.986, "electronic_dielectric_constant": 4.452, "hse06_gap_between_levels_at_gamma_ev": 4.571, "failures": [], "structure_from_the_learned_potential": {"cubic_cell_side_angstrom": 10.792, "positions_angstrom": {"Hf": [[8.052, 4.561, 3.09], [2.763, 2.516, 4.842], [7.655, 8.532, 8.494], [0.075, 4.89, 5.589], [9.526, 0.857, 10.684], [4.82, 6.567, 8.571], [8.119, 10.047, 3.084], [9.928, 1.586, 4.033], [10.653, 9.797, 8.471], [10.681, 2.123, 7.425], [7.001, 5.431, 10.737]], "O": [[6.599, 4.713, 6.032], [7.434, 6.978, 7.23], [7.972, 7.33, 10.308], [7.337, 2.919, 7.777], [6.033, 10.366, 2.991], [1.458, 8.653, 7.802], [6.188, 3.674, 0.236], [6.528, 1.241, 5.413], [7.396, 8.603, 4.553], [0.935, 9.872, 2.393], [4.024, 9.348, 7.224], [9.139, 5.796, 6.122], [9.4, 8.58, 7.177], [1.527, 2.65, 8.413], [4.214, 0.638, 10.514], [0.542, 4.676, 1.379], [3.38, 4.608, 4.106], [6.575, 5.866, 1.988], [10.234, 2.717, 10.146], [4.956, 8.199, 2.009], [8.668, 4.716, 1.159], [9.71, 3.879, 7.27], [5.189, 6.523, 10.663], [3.638, 8.965, 10.716], [2.036, 2.991, 2.814], [6.445, 3.501, 3.531], [0.469, 0.089, 10.0], [3.061, 0.77, 5.816], [10.233, 7.82, 4.575], [5.221, 6.553, 4.337], [8.627, 4.963, 9.425], [7.795, 8.278, 1.968], [2.921, 0.202, 8.533], [7.971, 6.3, 4.02], [2.034, 1.983, 0.502], [7.32, 10.094, 7.302], [9.318, 0.888, 8.325], [6.28, 5.249, 8.735], [4.268, 1.8, 3.73], [9.629, 10.414, 4.21], [0.556, 5.342, 9.565], [5.765, 0.836, 8.512], [1.004, 6.032, 6.998], [8.924, 9.642, 9.737], [4.062, 6.033, 6.826], [10.491, 1.462, 1.827], [2.936, 6.757, 9.473], [10.732, 7.923, 9.722], [9.156, 10.161, 1.31], [0.954, 5.719, 3.946], [2.33, 7.406, 2.313], [7.664, 1.517, 10.384], [1.928, 8.972, 4.87], [5.633, 8.352, 8.701], [4.244, 2.897, 9.46], [8.062, 1.348, 3.076], [10.434, 7.653, 1.78], [1.172, 1.142, 4.007], [3.223, 10.78, 2.021], [9.586, 3.741, 4.065], [4.086, 3.331, 6.148], [0.901, 3.059, 5.739], [9.114, 1.603, 5.936], [6.032, 9.908, 10.601], [3.249, 5.39, 1.219], [0.706, 0.173, 6.976], [5.66, 1.385, 1.473]], "Ta": [[6.068, 1.644, 3.564], [3.699, 7.278, 0.813], [4.766, 4.943, 5.507], [6.437, 7.31, 3.184], [2.039, 4.874, 2.578], [9.226, 8.365, 0.561], [5.861, 1.968, 10.408], [2.399, 9.998, 6.456], [8.725, 7.621, 5.628], [1.561, 1.016, 2.124], [7.546, 1.153, 7.03], [4.896, 10.242, 1.319], [4.673, 10.14, 8.956], [1.209, 6.886, 8.647], [2.73, 1.848, 9.568], [7.898, 4.76, 7.494], [0.95, 8.303, 3.3], [10.165, 4.437, 10.676]]}}, "structure_relaxed_by_dft": {"cubic_cell_side_angstrom": 10.71, "positions_angstrom": {"Hf": [[7.887, 4.55, 3.101], [2.707, 2.484, 4.805], [7.601, 8.481, 8.5], [0.038, 4.858, 5.509], [9.467, 0.855, 10.605], [4.81, 6.48, 8.451], [8.074, 10.041, 3.092], [9.895, 1.661, 4.085], [10.593, 9.728, 8.407], [10.574, 2.123, 7.452], [6.943, 5.374, 10.681]], "O": [[6.618, 4.643, 5.945], [7.328, 6.92, 7.214], [7.929, 7.273, 10.269], [7.289, 2.891, 7.781], [5.98, 10.278, 2.98], [1.47, 8.581, 7.732], [6.071, 3.661, 0.302], [6.43, 1.231, 5.375], [7.299, 8.6, 4.541], [0.91, 9.741, 2.381], [4.016, 9.23, 7.139], [9.076, 5.791, 6.112], [9.34, 8.477, 7.204], [1.593, 2.684, 8.263], [4.2, 0.636, 10.411], [0.54, 4.617, 1.368], [3.355, 4.537, 4.039], [6.533, 5.86, 1.989], [10.209, 2.671, 9.902], [4.9, 8.131, 1.947], [8.581, 4.584, 1.186], [9.652, 3.883, 7.228], [5.181, 6.48, 10.556], [3.661, 8.902, 10.526], [1.927, 2.97, 2.82], [6.227, 3.543, 3.575], [0.537, 0.144, 9.913], [3.095, 0.748, 5.749], [10.123, 7.81, 4.572], [5.14, 6.528, 4.294], [8.577, 4.932, 9.377], [7.753, 8.25, 1.992], [2.912, 0.195, 8.425], [7.879, 6.299, 4.03], [2.065, 2.015, 0.513], [7.267, 9.966, 7.212], [9.22, 0.832, 8.279], [6.243, 5.16, 8.684], [4.149, 1.732, 3.632], [9.549, 10.409, 4.251], [0.529, 5.316, 9.521], [5.769, 0.827, 8.436], [1.013, 5.958, 6.931], [8.884, 9.597, 9.709], [4.072, 5.945, 6.716], [10.405, 1.492, 1.794], [2.935, 6.677, 9.377], [10.684, 7.888, 9.694], [9.126, 10.102, 1.341], [0.965, 5.778, 3.902], [2.322, 7.27, 2.236], [7.649, 1.601, 10.351], [1.941, 8.855, 4.822], [5.594, 8.27, 8.638], [4.234, 2.879, 9.346], [7.99, 1.432, 3.104], [10.347, 7.501, 1.81], [1.184, 1.066, 3.986], [3.188, 10.635, 1.937], [9.469, 3.796, 4.061], [4.072, 3.27, 6.095], [0.794, 2.977, 5.633], [9.023, 1.646, 5.939], [6.061, 9.856, 10.488], [3.26, 5.289, 1.135], [0.703, 0.19, 6.912], [5.625, 1.37, 1.467]], "Ta": [[5.963, 1.647, 3.531], [3.648, 7.188, 0.729], [4.779, 4.846, 5.393], [6.354, 7.339, 3.174], [2.044, 4.864, 2.526], [9.19, 8.302, 0.594], [5.819, 1.968, 10.309], [2.391, 9.917, 6.388], [8.603, 7.597, 5.617], [1.539, 0.988, 2.098], [7.44, 1.128, 7.001], [4.881, 10.148, 1.282], [4.633, 10.019, 8.87], [1.201, 6.821, 8.569], [2.707, 1.837, 9.477], [7.849, 4.732, 7.445], [0.939, 8.154, 3.3], [10.072, 4.351, 10.599]]}}, "run_times": ["melt and quench on the learned potential PET-MAD-S 1.6 (with VASP's single points, to correct its pressure), 5 runs (96 to 103 atoms): 3,017 to 7,471 s each on 4 vCPUs (AMD EPYC, Intel Xeon).", "r²SCAN+rVV10 relaxation in VASP, 6 runs (96 to 103 atoms): 338 to 2,321 s each on 16 vCPUs (AMD EPYC, Intel Xeon).", "r²SCAN response to a field in VASP, 4 runs (96 to 103 atoms): 864 to 2,999 s each on 16 vCPUs (AMD EPYC, Intel Xeon).", "r²SCAN+rVV10 force constants in VASP, 4 runs (96 to 103 atoms): 497 to 712 s each on 16 vCPUs (AMD EPYC, Intel Xeon).", "r²SCAN+rVV10 elastic constants in VASP, 6 runs (96 to 103 atoms): 759 to 1,683 s each on 16 vCPUs (AMD EPYC, Intel Xeon).", "HSE06 levels in VASP, 4 runs (96 to 103 atoms): 157 to 416 s each on 16 vCPUs (AMD EPYC, Intel Xeon).", "r²SCAN optical spectrum in VASP, 4 runs (96 to 103 atoms): 509 to 1,037 s each on 16 vCPUs (AMD EPYC, Intel Xeon).", "melt and quench on the learned potential PET-MAD-S 1.6 (103 atoms): 3,947 s on 4 vCPUs (Intel Xeon)."]}